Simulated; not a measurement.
{"fragment": "CH2NCCH", "formula": "C3H3N", "face": "η₂-CuAl(001)", "about": "Part of a network of reactions for the thermal atomic layer deposition of CuAl on itself. The slab was cut from the crystal at rev-vdW-DF2's lattice (a = 12.064, b = 4.085, c = 6.914 Å), and is 11.3 Å thick, with its lowest 70% of atoms held and Al and Cu outermost. That cell is monoclinic, with β = 124.9°. In rev-vdW-DF2 it had the lowest surface energy of 43 endings of 6 low-index faces that aren't polar, each in its smallest cell, at chemical potentials midway between those of the film's equilibria with its two neighbouring solids. In rev-vdW-DF2's tests of this slab with Cl, CO and an adatom, a finer k-mesh than the energies' moved an energy of adsorption by up to 0.02 eV (1.6%), a wider cell (where the site was the same) by 0.01 eV (1.1%), and more held layers by 0.05 eV (3.6%), where the percentages are of those energies' mean size. The film is taken to be this form of the crystal, though it may grow in another, or be amorphous.", "method": "Plane-wave PAW DFT. rev-vdW-DF2 made the structures and vibrations, from starts that learned potentials proposed, and r²SCAN+rVV10, optB88-vdW and RPBE are single points on those structures. optB88-vdW is close kin to rev-vdW-DF2, so their agreement shows little, and RPBE has no dispersion, so it binds large fragments too weakly. A star marks what is adsorbed. Each fragment is alone in its cell on a clean face, where a film that grows is crowded and rough. Energies are electronic, with no zero-point energy unless they say so. The slab is Al60Cu55, with its lowest 80 atoms held, in a cell of 1.23 nm² by 27.5 Å, with a dipole correction. Its k-mesh is 2×2 shifted for structures and 3×3 shifted for energies, which are extrapolated from a Gaussian smearing of 0.2 eV. Each energy had a search for lower electronic states. rev-vdW-DF2's also tested for a magnet, and the other methods have spin only where it found one. Free molecules and solids were relaxed in rev-vdW-DF2 too, in cells and meshes of their own, and each method has one cutoff for them and the slab. Atoms count as bonded within 1.22 times the sum of their covalent radii plus 0.1 Å, and hollows of different stacking aren't told apart. Wavenumbers are with the slab held still, so by the reduced mass the stretch of a bond to one of its atoms is too low, by up to about half where that atom is much the lighter.", "search": "The learned potential PET-MAD relaxed 112 starts, which were made by docking it at random sites. It then tried 64 changes to the lowest. Another learned potential relaxed 144 more starts. DFT relaxed 4 of the proposed structures.", "known_errors": ["Against 9 binding energies of H, O and small molecules on Ru, Rh and Ir, derived from measurements, the mean absolute error was 0.33 eV (29% of the mean size) in rev-vdW-DF2, 0.49 (43%) in r²SCAN+rVV10, 0.33 (29%) in optB88-vdW and 0.29 (25%) in RPBE. In rev-vdW-DF2, all of them were too strong. RPBE's error is mostly that of NH₃ and two alkanes, which it binds too weakly or not at all. In rev-vdW-DF2, 7 differences between them of over 0.2 eV (0.61 on average) were 25% off, and 100% had the right sign. So rev-vdW-DF2 missed our pass mark (0.2 eV and 25%, with differences under 50% off and 85% right in sign). Trends between faces are barely tested. No measured case had a halogen, a precursor or a large ligand, or was on Mo or a compound.", "A random 75 early fragments were searched again, about three times as hard and from another seed. In rev-vdW-DF2 that found a state over 0.1 eV lower (3% of a mean formation energy) in 6 of them, by at most 0.8 eV. The larger ones among them had had about 50 to 65 starts on PET-MAD, where later ones have 112."], "first_starts_that_became_something_else_on_PET-MAD": {"cyclo[CCHCH2N]*": 1}, "adsorption_energy_eV": {"reaction": "CH2NCCH(g) → CH2NCCH*", "rev-vdW-DF2": -3.49, "r²SCAN+rVV10": -3.7, "optB88-vdW": -3.62, "RPBE": -2.59, "range": "1.11 eV, 33% of their mean size (0.21 eV without RPBE)", "signs": "agree"}, "formation_energy_eV": {"reaction": "3 CH4(g) + NH3(g) → CH2NCCH* + 6 H2(g)", "rev-vdW-DF2": 3.75, "r²SCAN+rVV10": 4.32, "optB88-vdW": 3.51, "RPBE": 4.87, "range": "1.36 eV, 33% of their mean size (0.81 eV without RPBE)", "signs": "agree"}, "desorption": {"about": "Whole, by detailed balance with an ideal gas, assuming that every collision sticks with no barrier, on 15 sites a nm². It may react sooner. The adsorbate's atoms vibrate harmonically on a rigid slab, with imaginary modes and those under 50 cm⁻¹ raised to that, which understates the entropy of what is loosely bound.", "°C": [200, 300, 400], "rev-vdW-DF2_zero_point_change_on_adsorbing_eV": 0.08, "free_energy_of_adsorption_at_10_Pa_eV": {"rev-vdW-DF2": [-2.03, -1.73, -1.44], "r²SCAN+rVV10": [-2.23, -1.94, -1.64], "optB88-vdW": [-2.15, -1.85, -1.56], "RPBE": [-1.13, -0.83, -0.54]}, "log10_rate_constant_per_s": {"rev-vdW-DF2": [-17.6, -11.2, -6.8], "r²SCAN+rVV10": [-19.7, -13.0, -8.3], "optB88-vdW": [-18.9, -12.3, -7.7], "RPBE": [-8.0, -3.3, -0.1], "range": [11.7, 9.7, 8.2], "range_without_RPBE": [2.1, 1.8, 1.5]}}, "in_rev-vdW-DF2": {"bonded": "C to 1 Al (×2); N to 1 Al", "bonds_to_the_slab_Å": {"C1–Al(s)": [2.04], "N4–Al(s)": [2.02], "C5–Al(s)": [2.06]}, "own_bonds_Å": {"C1–H2": 1.09, "C1–C3": 1.29, "C3–N4": 1.26, "N4–C5": 1.49, "C5–H6": 1.1, "C5–H7": 1.1}, "bader_charge_e": -1.59, "bader_charges_e": {"C1": -0.38, "H2": 0.09, "C3": 0.37, "N4": -1.41, "C5": -0.29, "H6": 0.02, "H7": 0.01}, "work_function_eV": {"clean": 4.09, "with_it": 4.0}, "largest_move_of_a_slab_atom_Å": 0.36, "wavenumbers_cm-1": "128 154 212 257 311 374 468 532 569 640 662 823 912 1084 1151 1271 1396 1939 2937 2999 3127", "poses_and_their_eV_above_it_on_the_structures_mesh": [["C to 1 Al (×2); N to 1 Al", 0.0], ["C to 1 Al and 1 Cu; C to 2 Al; N to 1 Al; C to 1 Al", 0.43], ["C to 1 Al and 1 Cu; C to 2 Al; N to 1 Al; C to 1 Al", 0.49], ["C to 1 Al and 1 Cu (×2); N to 1 Al; C to 1 Al", 0.62]], "structure_Å": "C1 0.00 0.00 2.12; H2 0.69 -0.37 2.88; C3 -0.69 1.09 2.14; N4 -1.38 2.09 1.77; C5 -2.85 2.10 2.00; H6 -3.09 1.47 2.87; H7 -3.15 3.14 2.22; Al(s) -0.31 -0.75 0.24; Al(s) -0.60 2.93 0.12; Al(s) -3.75 1.42 0.28"}, "run_times": ["a search for a fragment's poses with the learned potential PET-MAD (122 atoms): 845 s on 16 vCPUs (Intel Xeon).", "relaxations with a learned potential, and not DFT (122 atoms): 45 s on one shared H100.", "rev-vdW-DF2 relaxation of a slab, 5 runs (115 to 122 atoms): 109 to 626 s each on 16 vCPUs (AMD EPYC, Intel Xeon).", "rev-vdW-DF2 single point on a slab, with a search for lower electronic states, 3 runs (115 to 122 atoms): 61 to 696 s each on 16 vCPUs (AMD EPYC, Intel Xeon).", "r²SCAN+rVV10 single point on a slab, with a search for lower electronic states, 2 runs (115 to 122 atoms): 171 to 273 s each on 16 vCPUs (AMD EPYC).", "optB88-vdW single point on a slab, with a search for lower electronic states, 2 runs (115 to 122 atoms): 137 to 266 s each on 16 vCPUs (AMD EPYC, Intel Xeon).", "RPBE single point on a slab, with a search for lower electronic states, 2 runs (115 to 122 atoms): 43 to 170 s each on 16 vCPUs (AMD EPYC, Intel Xeon).", "rev-vdW-DF2 force constants of an adsorbate by finite differences in the DFT code, 2 runs (122 atoms): 572 to 602 s each on 16 vCPUs (AMD EPYC, Intel Xeon)."]}